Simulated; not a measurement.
{"formula": "CaLaPt2In4", "space_group": "Amm2", "property": "electric field gradients and quadrupole couplings", "method": {"name": "r²SCAN", "program": "dft", "known_error": "These runs use's own PAW data, which differ from the ground state's."}, "notes": ["The gradients are for atoms at rest. Vzz is the tensor's principal value of largest size. A coupling is the size of eQVzz/h, for the isotope's tabulated quadrupole moment Q (Stone, IAEA, INDC(NDS)-0833, 2021). A site's number counts its element's sites in the structure's order.", "Spin–orbit coupling is left out, which can move the gradients at and beside Pt and In. In our tests it moved some heavy elements' by next to nothing, and Bi's in Bi₂Se₃ by over half."], "caution": "Some of these results are doubtful; see the notes after them.", "values": {"sites": {"Ca": {"Vzz_1e21_V_per_m2": 3.23, "asymmetry": 0.89, "isotope": "43Ca", "quadrupole_coupling_size_MHz": 3.18, "highest_NQR_line_MHz": 0.624}, "La": {"Vzz_1e21_V_per_m2": 12.7, "asymmetry": 0.37, "isotope": "139La", "quadrupole_coupling_size_MHz": 63.2, "highest_NQR_line_MHz": 13.3}, "Pt1": {"Vzz_1e21_V_per_m2": -9.27, "asymmetry": 0.71, "Vzz_axis": "along b"}, "Pt2": {"Vzz_1e21_V_per_m2": 12.6, "asymmetry": 0.82, "Vzz_axis": "along c (towards a neighbouring La)"}, "In1": {"Vzz_1e21_V_per_m2": 10.7, "asymmetry": 0.08, "isotope": "115In", "quadrupole_coupling_size_MHz": 200, "highest_NQR_line_MHz": 33.4}, "In2": {"Vzz_1e21_V_per_m2": 6.34, "asymmetry": 0.71, "isotope": "115In", "quadrupole_coupling_size_MHz": 118, "highest_NQR_line_MHz": 18.9}}}, "structure": {"cell": {"a": 7.786, "b": 4.512, "c": 10.598}, "sites": [["Ca", "2a", 0, 0, 0], ["La", "2b", 0.5, 0, 0.1391], ["Pt", "2a", 0, 0, 0.2829], ["Pt", "2b", 0.5, 0, 0.8559], ["In", "4c", 0.1938, 0, 0.7143], ["In", "4c", 0.296, 0, 0.4268]], "relaxed_in": "r²SCAN", "starting_structure": "a calculated one from the Open Quantum Materials Database"}, "ground_state": {"method": "r²SCAN", "program": "dft", "energy_above_hull_meV_per_atom": 1, "magnetic_order": "none"}, "notes_on_the_results": {"notes": ["By Löwdin's projections in the DFT code, Pt1's d orbitals hold 9.10 electrons, and dxy + dx²−y² − (dxz + dyz)/2 − dz² is −0.01, with z along the axis of Vzz; Pt2's d orbitals hold 9.03 electrons, and dxy + dx²−y² − (dxz + dyz)/2 − dz² is +0.02, with z along the axis of Vzz. These counts move charge from anions to cations, so they compare only between sites with like neighbours, and to about 0.03 electron. A positive imbalance makes Vzz more positive, but uneven p orbitals, which aren't counted, often outweigh it.", "The gradient at Pt1 and Pt2 is what is left of large parts that cancel.", "At Ca, La, In1 and In2, a coarser mesh of k-points may change the gradient by up to a quarter, or by 0.04 × 10²¹ V/m² where it is small.", "We haven't compared a gradient at Pt1 and Pt2 with measurement, so the known error doesn't cover it.", "Where the asymmetry is near 1, Vzz's sign and axis say little."]}, "run_times": {"this_property": ["r²SCAN single point with electric field gradients (8 atoms, 2,240 k-points): 3.4 min on 4 vCPUs (Intel Xeon).", "r²SCAN single point with electric field gradients on a coarser k-mesh as a check (8 atoms, 1,024 k-points): 67 s on 4 vCPUs (Intel Xeon).", "r²SCAN single point (8 atoms, 540 k-points): 45 s on 4 vCPUs (AMD EPYC).", "Together these used 21 vCPU-minutes."]}}